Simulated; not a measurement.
{"formula": "FePtBr6", "space_group": "C2/c", "property": "refractive index and optical absorption", "method": {"name": "r²SCAN+U+rVV10 by independent particles, moved to HSE06's gap, without excitons, local fields, phonons or spin–orbit coupling", "program": "dft", "known_error": "We have no test on magnets, and in our tests on 54 other crystals with direct gaps over 1.2 eV, it missed the refractive index measured below the gap by 3% on average."}, "notes": ["In a magnet one shift for all transitions is crude, and those within an ion's own shell, which colour many such crystals, are missing. Local fields would lower the index and the absorption most for light polarised perpendicular to its layers. In our tests on four layered semiconductors, that index less the one within the layers was 0.2 to 0.6 too high, so a large birefringence may be half the real one, and a small one many times too small or of the wrong sign. If p, d or f levels of Pt form a band edge, spin–orbit coupling mixes them, which can brighten a weak or forbidden transition, though not one that parity forbids, and can shrink the spread between polarisations.", "The onsets share the error of HSE06's gap. In our tests on 44 magnetic insulators of 3d metals, HSE06 missed the measured gap, mostly an edge of absorption, by 0.7 eV on average, and was usually too wide.", "Coordinates of k are in the reciprocal axes of the conventional cell.", "The remaining notes are on the crystal's structure and ground state.", "The crystal's structure is within 0.1 Å of space group P-31c.", "In our tests on five chlorides and bromides, the gap in r²SCAN with a U was up to 1.5 eV too narrow.", "r²SCAN+U+rVV10 can choose the wrong magnetic order, or give one to a crystal that really has none.", "With a U, an order of the d orbitals can distort a crystal far more than it really does."], "caution": "Some of these results are doubtful; see the notes after them.", "values": {"refractive_index_at_long_wavelengths": 2.41, "electronic_permittivity": 5.8, "refractive_index_at_589_nm": 2.85, "refractive_index_at_589_nm_by_polarisation": {"nearly perpendicular to the ab plane": 2.81, "along b": 2.86, "at 10° from a": 2.89}, "birefringence_at_long_wavelengths": 0.039, "birefringence_at_589_nm": 0.085, "abbe_number": null, "onset_of_direct_absorption_at_1_per_μm_eV": 2.05, "onset_above_band_gap_eV": 0.06, "onset_of_direct_absorption_at_10_per_μm_eV": 2.61, "direct_absorption_at_589_nm_per_μm": 2.7, "efficiency_of_an_ideal_solar_cell_0.5_μm_thick_by_direct_absorption_percent": 20.9}, "structure": {"cell": {"a": 6.473, "b": 11.204, "c": 11.99, "beta": 90.09}, "sites": [["Fe", "4e", 0, 0.0015, 0.25], ["Pt", "4e", 0, 0.6665, 0.25], ["Br", "8f", 0.15, 0.1746, 0.8704], ["Br", "8f", 0.1628, 0.4868, 0.8711], ["Br", "8f", 0.1875, 0.162, 0.3704]], "relaxed_in": "r²SCAN+U+rVV10 (U = 2.5 eV on Fe)", "starting_structure": "a guess, made by putting other elements into another crystal's structure, and relaxing or resizing it with learned potentials"}, "ground_state": {"method": "r²SCAN+U+rVV10", "program": "dft", "energy_above_hull_meV_per_atom": 0, "magnetic_order": "antiferromagnetic"}, "notes_on_the_results": {"notes": ["Every transition is moved up by 0.54 eV, which makes the least direct gap 2.01 eV, as in HSE06. That is also its band gap, to within 0.02 eV.", "The transition across r²SCAN+U+rVV10's least direct gap, at a point near k = (0.4, 0, −0.5), is weak: its Kane energy 2|p|²/m is 0.02 eV, as a mean over polarisations. The first transition at that point whose mean Kane energy is 1 eV or more lies 2.40 eV higher.", "Some polarisation reaches 1 per μm at 2.02 eV, and at 2.15 eV all of them do, a spread of 0.13 eV. The first polarisation lies at 27° from c and the last at 27° from a, 90° apart.", "Up to 9 eV, the mean ε₂, smoothed by 0.1 eV, has peaks of 7.4 at 2.9 eV, 4.6 at 3.9 eV and 5.5 at 5.4 eV.", "Light of 589 nm lies above the direct gap, so the index there is the real part of a complex one, which we haven't tested and which can change fast with the wavelength. The mean index rises by 0.5222 from 656 to 486 nm, for an Abbe number of 3.5, which doesn't count, since the crystal absorbs at or near those wavelengths.", "Sunlight (AM1.5G) offers 14.8 mA/cm² above the band gap of 1.99 eV, of which a film 500 nm thick on a mirror, with no reflection at its front, absorbs 13.4. With only the radiative loss of a perfect absorber with that gap, a film's efficiency would be 20.9%.", "The remaining notes are on the crystal's structure and ground state.", "The crystal's relaxation began in space group P-31c with 16 atoms in the primitive cell, and didn't keep that symmetry."]}, "run_times": {"this_property": ["HSE06 single point with band energies (16 atoms, 24 k-points, bands at 6 k-points, spin-polarised): 3.0 min on 16 vCPUs (Intel Xeon).", "r²SCAN+U+rVV10 single point with independent-particle optics (16 atoms, 108 k-points, 174 bands, k·p interpolation between the k-points, spin-polarised): 2.6 min on 16 vCPUs (Intel Xeon).", "r²SCAN+U+rVV10 single point with independent-particle optics (16 atoms, 108 k-points, 1 k-point for the optics, 45 empty bands, spin-polarised): 3.2 min on 16 vCPUs (Intel Xeon).", "Together these used 2.3 vCPU-hours."]}}